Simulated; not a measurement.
{"formula": "Ni4Rh5", "space_group": "I4/mmm", "property": "magnetic ground state among collinear orders", "method": {"name": "r²SCAN", "program": "dft", "known_error": "On metals of V to Ni other than oxides and halides in our tests, it told rightly whether a magnet has a net moment or is an antiferromagnet in 82 of 96, made strong magnets' net moments 14% too large on average, and gave moments to 13 of 22 that have no magnetic order. Its competing phases and elements may have used any of our builds. Put on one zero, their energies agreed within 0.13 meV per atom in nine of ten, but about one magnetic run in fifty ended in another state."}, "notes": ["The moments are spins alone, and a site's is that within a sphere whose radius is about 0.4 of its atom's shortest bond.", "A label such as Rh1 counts that element's sites, in the structure's order.", "Moments that are too large can reverse the polarisation's sign, as they do in iron.", "In our tests r²SCAN made most magnetic metals' net moments too large, a few by over half. A weak moment can be several times too large, and even a large one may not be real."], "caution": "Some of these results are doubtful; see the notes after them.", "values": {"magnetic_order": "ferromagnetic", "kind_of_order_is_decided_in_this_method": true, "net_moment_μB_per_formula_unit": 7.64, "magnetisation_T": 0.78, "site_moments_μB": {"Ni": 0.96, "Rh1": 0.79, "Rh2": 0.86}, "spin_polarisation_at_fermi_level_percent": -34, "list_of_orders": [{"order": "parallel spins", "energy_meV_per_magnetic_atom": 0}, {"order": "spins opposed in all of the Ni–Ni pairs at 2.53 Å, half of the Rh2–Rh2 pairs at 2.57 Å and half of the Ni–Ni pairs at 2.57 Å (0.7 μB on Ni and 0.3 to 0.7 μB on Rh)", "energy_meV_per_magnetic_atom": 46}, {"order": "spins opposed in none of the Ni–Ni pairs at 2.53 Å, all of the Rh2–Rh2 pairs at 2.57 Å and all of the Ni–Ni pairs at 2.57 Å (0.6 μB on Ni and 0.4 μB on Rh)", "energy_meV_per_magnetic_atom": 62}]}, "structure": {"cell": {"a": 7.831, "c": 3.703}, "sites": [["Ni", "8i", 0.3387, 0, 0], ["Rh", "2a", 0, 0, 0], ["Rh", "8h", 0.3306, 0.3306, 0]], "relaxed_in": "r²SCAN", "starting_structure": "a calculated one from the Alexandria database"}, "ground_state": {"method": "r²SCAN", "program": "dft", "energy_above_hull_meV_per_atom": 39}, "notes_on_the_results": {"notes": ["By their coarse meshes of k-points, the list's energies can be several meV off.", "The polarisation is averaged over about 0.1 eV, and is negative since it favours the minority spin.", "This is the lowest state found from 12 collinear starts. The list's distances and energies, per Ni or Rh atom, are from rougher runs with fewer k-points, on the structure relaxed from parallel spins. With the two compared states relaxed and with the full k-points, the best other state lies 44 meV per Ni or Rh atom higher. The list leaves out further states, from +72 up.", "The ground state leaves out spin–orbit coupling, which is strong on Rh, and can change or remove the moments, and with them the order and any gap."]}}